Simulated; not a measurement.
{"formula": "KNi2S2", "space_group": "I4/mmm", "property": "magnetic ground state among collinear orders", "method": {"name": "r²SCAN", "program": "dft", "known_error": "On metals of V to Ni other than oxides and halides in our tests, it told rightly whether a magnet has a net moment or is an antiferromagnet in 82 of 96, made strong magnets' net moments 14% too large on average, and gave moments to 13 of 22 that have no magnetic order. Its competing phases and elements may have used one too. Put on one zero, their energies agreed within 0.13 meV per atom in nine of ten, but about one magnetic run in fifty ended in another state."}, "notes": ["The moments are spins alone, and a site's is that within a sphere whose radius is about 0.4 of its atom's shortest bond.", "Moments that are too large can reverse the polarisation's sign, as they do in iron.", "In our tests r²SCAN made most magnetic metals' net moments too large, a few by over half. A weak moment can be several times too large, and even a large one may not be real."], "caution": "Some of these results are doubtful; see the notes after them.", "structure": {"cell": {"a": 3.708, "c": 13.137}, "sites": [["K", "2a", 0, 0, 0], ["Ni", "4d", 0, 0.5, 0.25], ["S", "4e", 0, 0, 0.3513]], "relaxed_in": "r²SCAN", "starting_structure": "a measured one from the Crystallography Open Database"}, "values": {"magnetic_order": "ferromagnetic", "kind_of_order_is_decided_in_this_method": false, "net_moment_μB_per_formula_unit": 2.8, "magnetisation_T": 0.36, "site_moments_μB": {"Ni": 1.1, "S": 0.23}, "spin_polarisation_at_fermi_level_percent": -39, "list_of_orders": [{"order": "spins opposed in none of the Ni–Ni pairs at 2.62 Å and all at 6.57 Å", "energy_meV_per_magnetic_atom": -0.7}, {"order": "parallel spins", "energy_meV_per_magnetic_atom": 0}, {"order": "spins opposed in none of the Ni–Ni pairs at 2.62 Å and half at 6.57 Å", "energy_meV_per_magnetic_atom": 0.5}, {"order": "spins opposed in 1/4 of the Ni–Ni pairs at 2.62 Å and none at 6.57 Å (0.8 μB on Ni)", "energy_meV_per_magnetic_atom": 67}, {"order": "spins opposed in all of the Ni–Ni pairs at 2.62 Å and all at 6.57 Å (0.2 μB on Ni)", "energy_meV_per_magnetic_atom": 144}]}, "measured": ["Measurements find no magnetic order, down to 5 K, by neutron diffraction, on a powder (Neilson et al., arXiv:1212.4744, 2012)."], "ground_state": {"method": "r²SCAN", "program": "dft", "energy_above_hull_meV_per_atom": 41}, "notes_on_the_results": {"notes": ["By their coarse meshes of k-points, the list's energies can be several meV off.", "The polarisation is averaged over about 0.1 eV, and is negative since it favours the minority spin.", "The magnetic order is undecided, since the lowest states are too close to rank with confidence. One of them has opposed spins and no net moment, and the values are for another.", "This is the lowest state found from 11 collinear starts. The list's distances and energies, per Ni, are from rougher runs with fewer k-points, on the structure relaxed from parallel spins. With the two compared states relaxed and with the full k-points, the best other state lies 0.2 meV per Ni higher. The list leaves out further states, from +71 up.", "It isn't a half-metal: the majority spin has a gap of 2.25 eV, but the Fermi level lies 0.11 eV below it."]}}